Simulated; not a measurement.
{"formula": "BaSrTiO4", "space_group": "I4mm", "property": "elastic stiffness", "method": {"name": "r²SCAN, from the stresses under strains of about 1% with the atoms relaxed, at 0 K", "program": "dft", "known_error": "In our tests of r²SCAN on semiconductors and insulators without moments, the bulk modulus was typically 6% from the measured one (167 crystals), and the shear modulus 4%, mostly too high (57)."}, "notes": ["The constants are the independent ones, in Voigt's notation, with x along a and y in the plane of a and b.", "The first three moduli are a polycrystal's, as Hill's means of Reuss's and Voigt's bounds, and they give the sound speeds and the Debye temperature. The hydrostatic bulk modulus is a single crystal's, in the limit of zero pressure. The minimum conductivity is Cahill's estimate of what vibrations alone would carry in the same solid fully disordered, at high temperature, and isn't the crystal's.", "An elastically stable crystal can still have unstable vibrations.", "The remaining notes are on the crystal's structure and ground state.", "The gap in r²SCAN is typically 20 to 30% too narrow, by our tests."], "values": {"bulk_modulus_GPa": 121, "shear_modulus_GPa": 65.3, "young_modulus_GPa": 166, "poisson_ratio": 0.27, "elastically_stable": true, "elastic_constants_GPa": {"C11": 232, "C12": 69.7, "C13": 73.9, "C33": 195, "C44": 49.6, "C66": 89.8}, "density_g_per_cm3": 5.52, "hydrostatic_bulk_modulus_GPa": 121, "bulk_modulus_bounds_GPa": [121, 122], "shear_modulus_bounds_GPa": [63.4, 67.3], "universal_anisotropy_index": 0.31, "bulk_over_shear_modulus": 1.86, "young_moduli_along_x_y_z_GPa": [196, 196, 159], "linear_compressibilities_along_x_y_z_per_TPa": [2.53, 2.53, 3.21], "longitudinal_sound_speed_km_per_s": 6.15, "transverse_sound_speed_km_per_s": 3.44, "mean_sound_speed_km_per_s": 3.83, "debye_temperature_K": 468, "minimum_lattice_thermal_conductivity_W_per_m_K": 1.2}, "structure": {"cell": {"a": 3.95, "c": 13}, "sites": [["Ba", "2a", 0, 0, 0], ["Sr", "2a", 0, 0, 0.2888], ["Ti", "2a", 0, 0, 0.6498], ["O", "2a", 0, 0, 0.4952], ["O", "2a", 0, 0, 0.8003], ["O", "4b", 0, 0.5, 0.1524]], "relaxed_in": "r²SCAN", "starting_structure": "a calculated one from the Alexandria database"}, "ground_state": {"method": "r²SCAN", "program": "dft", "energy_above_hull_meV_per_atom": 24, "magnetic_order": "none"}, "run_times": {"this_property": ["r²SCAN relaxation in a fixed cell for the elastic constants, 2 runs (7 atoms, 243 k-points): 17 s (7 steps) and 19 s (8 steps) on 16 vCPUs (AMD EPYC).", "r²SCAN relaxation in a fixed cell for the elastic constants, 3 runs (7 atoms, 243 k-points): from 16 s (4 steps) to 39 s (6 steps) on 4 vCPUs (AMD EPYC), summing to 91 s.", "Together these used 16 vCPU-minutes."]}}